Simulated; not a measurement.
{"formula": "C5H7NO3", "space_group": "Fdd2", "property": "band gap", "method": {"name": "HSE06, without phonons or spin–orbit coupling, but for the values that name the coupling", "program": "dft", "known_error": "In our tests on crystals of molecules or rare-gas atoms, HSE06's gap was 2 to 4.6 eV narrower than our G₀W₀'s and 3.8 narrower than one measured band gap, though 0.3 above one edge of absorption."}, "notes": ["HSE06's band edges were sought on its k-mesh, at points where the ground state's bands lie at or near their edges, and where its own levels pointed to a narrower gap. So a place that symmetry doesn't fix is usually taken from those bands, and is only rough.", "Coordinates of k are in the reciprocal axes of the conventional cell."], "values": {"band_gap_eV": 5.08, "gap_type": "indirect, but nearly direct", "valence_top_at": "near k = (1, 0.99, 0.12)", "conduction_bottom_at": "near k = (0, 0, 0.42)", "least_direct_gap_eV": 5.11, "least_direct_gap_at": "near k = (0, 0, 0.26)", "band_gap_with_spin_orbit_eV": 5.08}, "structure": {"cell": {"a": 18.222, "b": 18.14, "c": 6.859}, "sites": [["C", "16b", 0.0488, 0.1747, 0], ["C", "16b", 0.0684, 0.3596, 0.6395], ["C", "16b", 0.0761, 0.4456, 0.1332], ["C", "16b", 0.1135, 0.4277, 0.6689], ["C", "16b", 0.1211, 0.1484, 0.9321], ["H", "16b", 0.0203, 0.0694, 0.0725], ["H", "16b", 0.0231, 0.4262, 0.0831], ["H", "16b", 0.038, 0.2077, 0.4931], ["H", "16b", 0.064, 0.3302, 0.7792], ["H", "16b", 0.0853, 0.5045, 0.1425], ["H", "16b", 0.098, 0.3226, 0.5411], ["H", "16b", 0.1201, 0.3393, 0.175], ["O", "16b", 0.0323, 0.2415, 1.0003], ["O", "16b", 0.0696, 0.1622, 0.4775], ["O", "16b", 0.0902, 0.4899, 0.6416], ["N", "16b", 0.0028, 0.1225, 0.0621]], "relaxed_in": "r²SCAN+rVV10", "starting_structure": "a measured one from the Crystallography Open Database"}, "ground_state": {"method": "r²SCAN+rVV10", "program": "dft", "energy_above_hull_meV_per_atom": 192, "band_gap_eV": 3.98, "magnetic_order": "none"}, "notes_on_the_results": {"notes": ["Spin–orbit coupling doesn't change the gap in r²SCAN on this structure, and so is taken not to change HSE06's.", "The remaining notes are on the crystal's structure and ground state.", "Its volume ends 10% smaller and its cell's c ends 9% shorter than in the measured structure from which it began. The calculation leaves out thermal and zero-point expansion."]}, "run_times": {"this_property": ["HSE06 single point with band energies (64 atoms, 12 k-points, bands at 7 k-points): 49 s on 16 vCPUs (Intel Xeon).", "r²SCAN single point, 2 runs (64 atoms): 15 s (24 k-points) and 33 s (81 k-points) on 16 vCPUs (Intel Xeon).", "r²SCAN single point with band energies, 3 runs (64 atoms, 24 k-points): from 26 s (bands at 17 k-points) to 40 s (bands at 30 k-points) on 16 vCPUs (Intel Xeon), summing to 1.7 min.", "r²SCAN+SOC single point with band energies (64 atoms, 24 k-points, with a search for the band edges over many further k-points): 2.8 min on 16 vCPUs (Intel Xeon).", "Together these used 97 vCPU-minutes.", "Of these, the runs added for a study of the band edges with spin–orbit coupling (methods run: r²SCAN, r²SCAN+SOC) used 84 vCPU-minutes.", "A calculation may also rest on runs that weren't added for it."]}}